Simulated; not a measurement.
{"material": "amorphous In₇₀Hf₃₀ oxide", "nominal_atomic_percent": {"Hf": 11.32, "In": 26.42, "O": 62.26}, "how_its_cells_were_made": "The learned potential PET-MAD-S 1.6 cooled 6 melts of about 98 atoms (starting temperature 4300 to 4500 K) at 94 to 300 K/ps, with its pressure corrected to DFT's, to 45% of their starting temperature, and then to 300 K in a few ps. VASP, in r²SCAN+rVV10 without spin, then relaxed each glass's atoms and volume at 0 K. Springs kept the hot anions from pairing. So fast a quench leaves more disorder than a real glass has, and the composition may really crystallise or unmix.", "cell": "Number 5 of 6. One cell's values scatter about the glass's.", "atoms_in_the_cell": {"Hf": 12, "In": 26, "O": 63}, "structure": {"method": "A learned potential's quench, last relaxed in r²SCAN+rVV10 by our DFT code.", "cubic_cell_side_angstrom": 10.954, "positions_angstrom": {"Hf": [[3.11, 5.28, 9.47], [9.88, 3.0, 0.78], [3.62, 10.54, 5.27], [8.64, 8.12, 1.37], [2.44, 7.11, 6.28], [1.87, 2.39, 10.21], [5.6, 5.14, 4.71], [8.22, 5.69, 9.93], [7.67, 8.97, 9.28], [0.85, 1.42, 6.4], [6.29, 1.46, 4.38], [9.43, 5.82, 3.72]], "In": [[2.65, 8.07, 2.97], [6.21, 8.57, 4.37], [9.54, 0.45, 3.31], [8.27, 6.68, 6.75], [10.88, 7.79, 9.11], [9.32, 3.03, 5.2], [10.8, 4.52, 7.81], [0.51, 10.56, 0.72], [4.8, 0.09, 9.08], [5.18, 7.69, 7.65], [5.36, 2.95, 10.15], [7.31, 0.19, 0.76], [10.79, 8.97, 5.61], [8.16, 10.58, 6.38], [0.56, 5.65, 0.98], [2.1, 10.03, 8.02], [5.67, 7.26, 1.24], [1.88, 4.44, 4.93], [2.81, 8.13, 10.91], [4.15, 10.94, 1.69], [7.17, 3.25, 7.51], [7.22, 3.66, 2.2], [10.14, 0.51, 8.87], [4.14, 2.51, 7.19], [1.64, 1.91, 2.75], [3.78, 4.68, 1.88]], "O": [[8.24, 2.06, 3.62], [5.95, 1.81, 8.38], [1.45, 7.92, 4.67], [7.29, 7.95, 2.8], [9.15, 7.82, 10.32], [3.13, 3.89, 0.06], [3.65, 8.78, 6.56], [5.61, 3.88, 6.25], [4.52, 1.41, 5.19], [0.05, 1.68, 4.51], [8.64, 8.78, 7.45], [1.19, 5.57, 6.62], [9.19, 10.08, 1.53], [9.69, 6.2, 8.37], [5.05, 6.06, 2.89], [8.28, 10.85, 9.58], [3.4, 6.76, 8.11], [4.19, 6.48, 10.83], [10.72, 4.53, 4.48], [0.93, 8.34, 7.37], [1.28, 1.04, 8.4], [2.27, 0.95, 0.79], [5.38, 0.69, 0.08], [5.98, 9.46, 8.38], [0.87, 3.52, 1.19], [1.46, 4.07, 9.07], [6.1, 0.37, 2.68], [5.78, 3.33, 3.68], [2.24, 6.18, 2.11], [5.6, 3.92, 0.98], [2.85, 0.23, 3.35], [1.62, 10.56, 5.78], [3.57, 1.87, 9.38], [7.58, 5.27, 4.14], [10.76, 1.23, 1.88], [9.21, 4.26, 2.25], [7.02, 6.92, 8.65], [10.1, 6.89, 2.1], [3.32, 9.59, 9.6], [2.78, 3.51, 3.33], [3.71, 0.31, 7.25], [3.58, 5.8, 5.21], [7.34, 4.02, 9.46], [10.19, 10.91, 6.88], [1.42, 8.88, 1.42], [2.25, 2.83, 6.24], [7.7, 1.7, 6.08], [10.32, 2.63, 7.13], [0.29, 9.8, 9.73], [10.73, 1.86, 10.28], [6.25, 7.0, 5.86], [6.94, 8.99, 0.28], [7.49, 6.32, 0.71], [8.06, 2.11, 0.84], [6.35, 10.36, 5.35], [1.36, 6.7, 10.21], [9.9, 4.76, 10.64], [4.48, 4.22, 8.6], [9.57, 7.19, 5.2], [4.23, 8.99, 4.05], [9.2, 9.89, 4.59], [8.6, 4.54, 6.63], [4.19, 8.8, 1.45]]}}, "density": {"method": "The volume that VASP's r²SCAN+rVV10 gave after the learned potential's quench.", "known_error": "It was 4% from the measured density (root mean square) in 45 oxide glasses and dense films.", "g_per_cm3": 7.75}, "thermal_conductivity": {"method": "Calculated by the harmonic theory of Allen and Feldman, in r²SCAN+rVV10 without spin, by our plane-wave PAW DFT code. That relaxed the cell's atoms again at its volume, to 0.003 eV/Å, and found its force constants by perturbation theory, at 500 eV and Γ. They were interpolated to 4×4×4 wavevectors, with the long-ranged forces of the Born charges. A mode's diffusivity sums its couplings to the others by the heat flux, and we gave that sum's delta function a Gaussian's standard deviation of 0.98 meV, which is four spacings of the lower half of the modes. The modes have Bose–Einstein statistics, and the structure is frozen at every temperature. Anharmonicity, the long free paths of sound waves, any electrons' heat and a film's interfaces are left out.", "known_error": "It usually reads low, and it failed its check on films. For about 55 bulk oxide glasses at room temperature, it gave a median 0.8 of the measured value, and 0.65 to 1.1 for eight in ten. About a quarter of those were measured as diffusivities, which we multiplied by our own heat capacities. For 19 oxide and nitride films the median was 0.8 too, but that range was 0.5 to 1.6, and it predicted the changes between one laboratory's films no better than assuming none. In–Zn and In–Ga–Zn oxides read 0.45 to 0.75, and no oxide of Hf or Zr could be checked. Other temperatures are nearly unchecked, and the cold values can be much lower still, as Si₃N₄'s was at 100 K.", "at_300_k_w_per_m_k": 0.826, "along_x_y_and_z_at_300_k_w_per_m_k": [0.825, 0.835, 0.82], "by_temperature_w_per_m_k": {"100 K": 0.458, "150 K": 0.603, "200 K": 0.706, "250 K": 0.777, "300 K": 0.826, "400 K": 0.887, "500 K": 0.919, "600 K": 0.939}}, "dielectric_response": {"method": "Perturbation theory in r²SCAN+rVV10 by our DFT code, on a shifted 2×2×2 mesh, with the ions' part from the harmonic modes at Γ. One soft mode can dominate that part in a cell.", "known_error": "These weren't themselves checked against measurements. In 356 oxide cells both constants were a median 2% above those of a method in VASP, whose static constant erred by about 25% against measured oxides. That one was 1.6 to 1.8 times too high for five of nine films with much La or Zr, and only 0.4 to 0.6 of the four highest measured constants, those of Nb₂O₅, SrTa₂O₆, LaLuO₃ and a bismuth borate.", "electronic_dielectric_constant": 4.4, "static_dielectric_constant": 20.3, "mean_born_charges_e": {"Hf": 4.95, "In": 3.36, "O": -2.33}}, "notes_on_the_results": {"remarks": ["1 of the 6 melts showed Bragg peaks at first, and ended amorphous only when cooled again, faster."]}, "run_times": ["r²SCAN+rVV10 relaxation, perturbation theory with a field and Allen–Feldman sums in our DFT code (101 atoms): 699 s on 16 vCPUs (AMD EPYC)."]}